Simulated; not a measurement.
{"formula": "MgCrF4", "space_group": "C2/c", "property": "band gap", "method": {"name": "HSE06, without phonons or spin–orbit coupling", "program": "dft", "known_error": "In our tests on 44 magnetic insulators of 3d metals, HSE06 missed the measured gap, mostly an edge of absorption, by 0.7 eV on average, and was usually too wide."}, "notes": ["The least direct gap is taken within one spin.", "Excitations within a partly filled d shell can absorb light far below this gap.", "The remaining notes are on the crystal's structure and ground state.", "r²SCAN+U can choose the wrong magnetic order, or give one to a crystal that really has none."], "caution": "The crystal's structure or ground state is in some doubt; see the notes after the results.", "structure": {"cell": {"a": 11.004, "b": 5.626, "c": 4.952, "beta": 112.22}, "sites": [["Mg", "4e", 0, 0.1778, 0.25], ["Cr", "4c", 0.25, 0.25, 0], ["F", "8f", 0.1031, 0.1044, 0.6683], ["F", "8f", 0.1324, 0.3711, 0.1885]], "relaxed_in": "r²SCAN+U (U = 1 eV on Cr)", "starting_structure": "a calculated one from the Alexandria database"}, "values": {"band_gap_eV": 4.54, "gap_type": "between opposite spins", "valence_top_at": "Γ", "conduction_bottom_at": "Γ", "least_direct_gap_eV": 4.75, "least_direct_gap_at": "Γ", "sizes_of_the_largest_moments_within_atomic_spheres_μB": {"Cr": 3.12}}, "ground_state": {"method": "r²SCAN+U", "program": "dft", "energy_above_hull_meV_per_atom": 40, "band_gap_eV": 2.89, "magnetic_order": "ferromagnetic", "kind_of_order_is_decided_in_this_method": false}, "notes_on_the_results": {"notes": ["The valence top is in the majority spin, and the conduction bottom in the other.", "The remaining notes are on the crystal's structure and ground state.", "Learned potentials relaxed some other structures of this formula and put them higher, and DFT didn't calculate them, so one may still be lower.", "The lowest calculated mixture of competing phases rests on the fitted energy of Cr, with which that metal's compounds are usually off by 0.1 eV for each of its atoms, and seldom by over 0.3. Alloys and other metal-rich compounds of Cr are left out in r²SCAN+U, and one of them might lower the mixture.", "The magnetic order is undecided, since the lowest states are too close to rank with confidence.", "The gap depends on the order: in r²SCAN+U and on the same k-points, another state, with opposed spins and no net moment, has a gap that is 0.11 eV wider."]}, "run_times": {"this_property": ["HSE06 single point with band energies (12 atoms, 48 k-points, bands at 3 k-points, spin-polarised): 30 s on 16 vCPUs (AMD EPYC)."]}}